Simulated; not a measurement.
{"formula": "Ca2SiF8", "space_group": "C2/m", "property": "spin–orbit splittings at the band edges", "method": {"name": "r²SCAN with spin–orbit coupling", "program": "dft", "known_error": "In our tests on 11 semiconductors with no atom heavier than tellurium, r²SCAN's split-off energies were typically 5% under the measured ones (in Carrier and Wei, arXiv:cond-mat/0403409), while its gaps are usually too narrow, and its spin splittings have had only one test against measurement (Sakano et al., arXiv:1205.3005)."}, "notes": ["The bands, and so the gap, were made self-consistent with spin–orbit coupling, with no atom moved.", "The crystal has an inversion, which with time reversal keeps every level twofold, so no band's spins are split.", "The remaining notes are on the crystal's structure and ground state.", "The gap of a halide in r²SCAN is typically 25 to 35% too narrow, by our tests."], "structure": {"cell": {"a": 9.183, "b": 7.021, "c": 4.434, "beta": 109.47}, "sites": [["Ca", "4i", 0.3373, 0, 0.6474], ["Si", "2a", 0, 0, 0], ["F", "4i", 0.1127, 0, 0.7777], ["F", "4i", 0.4059, 0, 0.1948], ["F", "8j", 0.1168, 0.1705, 0.2411]], "relaxed_in": "r²SCAN", "starting_structure": "a calculated one from the Alexandria database"}, "values": {"r²SCAN_gap_without_the_coupling_eV": 8.2, "r²SCAN_gap_with_the_coupling_eV": 8.2, "valence_top_at": "Γ", "conduction_bottom_at": "Γ", "valence_spin_splitting_meV": 0, "valence_spin_splitting_coefficient_α_eV_Å": 0, "conduction_spin_splitting_meV": 0, "conduction_spin_splitting_coefficient_α_eV_Å": 0}, "ground_state": {"method": "r²SCAN", "program": "dft", "energy_above_hull_meV_per_atom": 16, "magnetic_order": "none"}, "notes_on_the_results": {"notes": ["Without the coupling, neither edge is a threefold level that lies clear of the other bands, so no split-off energy is given."]}, "run_times": {"this_property": ["r²SCAN+SOC single point with band energies (11 atoms, 75 k-points, with a search for the band edges over many further k-points): 14 s on 16 vCPUs (AMD EPYC)."]}}